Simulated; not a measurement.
{"formula": "ZnSnAsP", "space_group": "Cc", "property": "lattice thermal conductivity", "of": {"temperature_K": 600}, "method": {"name": "the phonons' Boltzmann equation with three-phonon, four-phonon and isotope scattering, and wave-like tunnelling between branches, on forces from r²SCAN", "program": "The DFT code, phono3py 4.13 and FourPhonon 1.3, with our own scripts for the force constants", "known_error": "In our test of r²SCAN near 300 K on 44 crystals that are bonded in three dimensions, it lay typically 13% above single crystals' measured values and 50% above polycrystals', and one in ten was off by a factor of 2."}, "notes": ["As and P are ordered here on sites with like surroundings, over which a real sample may mix them at random. The conductivity is the ordered model's. Scattering by disorder is left out, so the disordered alloy's may be several times lower, above all where it mixes unlike masses.", "The conductivity is a mean over directions, for the perfect lattice as it is at 0 K, whether or not that survives to this temperature.", "The force constants were fitted to the forces in 178 randomly displaced supercells, with Born charges found by perturbation theory with r²SCAN.", "The strongest bonds set the cubic forces' share, which says little of a loosely held atom.", "The carriers' medians are weighted by the heat that each mode carries, and that of the free path needn't be the product of the other two. These medians follow whichever modes still carry the heat, so more scattering can raise them.", "Branches are counted from the lowest at each wavevector.", "The phonons' mesh has 1,458 wavevectors, and a listed mode's share of the heat is that of all its equivalent wavevectors together. The modes nearest Γ also stand for the longer waves that the mesh misses, so their shares, and those of the lowest frequencies, depend on the mesh. The four-phonon rates are sampled at random, so the lifetime and share of a mode that is scattered mostly that way can be far off.", "Tunnelling between branches is in the conductivity, and is left out of the shares of the heat and of the medians.", "The grains' walls are taken to scatter every phonon. The values by axis within one grain have the bulk crystal's tunnelling.", "Wavevectors q are in the reciprocal axes of the conventional cell. After ≡ comes the shortest equivalent one.", "The values leave out spin–orbit coupling."], "values": {"conductivity_W_per_m_K": 9.9, "conductivity_by_axis_W_per_m_K": {"a": 9.8, "b": 9.1, "c": 10}, "principal_conductivities_W_per_m_K": [9.1, 9.8, 11], "isotopically_pure_conductivity_W_per_m_K": 10, "conductivity_in_100_nm_grains_W_per_m_K": 4.0, "conductivity_by_axis_within_one_100_nm_grain_W_per_m_K": {"a": 4.0, "b": 3.8, "c": 4.1}, "frequency_below_which_heat_is_carried_in_100_nm_grains_cm-1": {"50%": 56, "90%": 116}, "percent_of_heat_by_the_lowest_three_branches_in_100_nm_grains": 66, "lattice_thermal_diffusivity_mm2_per_s": 5.8, "isochoric_heat_capacity_MJ_per_m3_K": 1.7, "heat_carriers": {"median_free_path_nm": 280, "median_speed_km_per_s": 2.6, "median_lifetime_ps": 100, "percent_of_heat_capacity_that_carries_half_the_heat": 0.51}, "frequency_below_which_heat_is_carried_cm-1": {"50%": 36, "90%": 87}, "percent_of_heat_by_frequency_cm-1": {"0 to 20": 10, "20 to 40": 49, "40 to 60": 21, "60 to 80": 8, "80 to 100": 5, "100 to 120": 3, "over 120": 4}, "percent_of_heat_by_branch": {"1": 34, "2": 26, "3": 26, "4": 1, "5": 2, "6": 2, "7 to 24": 9}, "modes_that_carry_the_most_heat": [{"branch": 3, "at": "q = (1/9, 1/9, 0)", "equivalent_wavevectors": 4, "frequency_cm-1": 34, "speed_km_per_s": 4.7, "lifetime_ps": 180, "percent_of_heat": 3.7}, {"branch": 3, "at": "q = (1/9, 1/9, −1/9)", "equivalent_wavevectors": 4, "frequency_cm-1": 34, "speed_km_per_s": 4.7, "lifetime_ps": 160, "percent_of_heat": 3.3}, {"branch": 3, "at": "q = (0, 0, 1/9)", "equivalent_wavevectors": 2, "frequency_cm-1": 29, "speed_km_per_s": 4.5, "lifetime_ps": 220, "percent_of_heat": 2.7}, {"branch": 3, "at": "q = (1/9, 0, −1/9)", "equivalent_wavevectors": 2, "frequency_cm-1": 29, "speed_km_per_s": 5.2, "lifetime_ps": 160, "percent_of_heat": 2.5}, {"branch": 3, "at": "q = (0, 1/9, 0)", "equivalent_wavevectors": 2, "frequency_cm-1": 23, "speed_km_per_s": 4.9, "lifetime_ps": 180, "percent_of_heat": 2.0}, {"branch": 3, "at": "q = (0, 1/9, 1/9)", "equivalent_wavevectors": 4, "frequency_cm-1": 40, "speed_km_per_s": 4.9, "lifetime_ps": 73, "percent_of_heat": 1.7}, {"branch": 3, "at": "q = (1/9, 0, 0)", "equivalent_wavevectors": 2, "frequency_cm-1": 29, "speed_km_per_s": 5.1, "lifetime_ps": 110, "percent_of_heat": 1.6}, {"branch": 1, "at": "q = (1/9, 1/9, 0)", "equivalent_wavevectors": 4, "frequency_cm-1": 18, "speed_km_per_s": 2.8, "lifetime_ps": 200, "percent_of_heat": 1.5}], "heat_capacity_weighted_anharmonic_linewidth_percent_of_frequency": 2.0, "cubic_forces_at_classical_thermal_displacements_percent_of_harmonic": 24, "four_phonon_percent_of_heat_carrying_phonons_scattering": 17, "tunnelling_percent_of_conductivity": 1}, "structure": {"cell": {"a": 8.142, "b": 8.142, "c": 7.057, "beta": 125.21}, "sites": [["Zn", "4a", 0, 0.1351, 0], ["Sn", "4a", 0.0123, 0.3784, 0.5003], ["As", "4a", 0.1202, 0.1117, 0.7502], ["P", "4a", 0.1429, 0.3656, 0.2503]], "relaxed_in": "r²SCAN", "starting_structure": "a calculated one from the Open Quantum Materials Database"}, "ground_state": {"method": "r²SCAN", "program": "dft", "energy_above_hull_meV_per_atom": 2, "magnetic_order": "none"}, "notes_on_the_results": {"notes": ["The direction of the lowest principal value lies along b.", "The conductivity would be 21% higher without four-phonon scattering, and unchanged in the relaxation-time approximation.", "Our own correction for the longest sound waves, which phono3py's mesh samples poorly, gives 14% of the conductivity.", "Tunnelling isn't calculated again for the mean values without four-phonon scattering, with one isotope of each element and in grains, but is held at 0.13 W/(m K).", "By the fitted force constants, the lowest optical mode at Γ is 74 cm⁻¹, moving the atoms mostly along b, with 38% of its kinetic energy on Sn, 32% on Zn and 26% on As; and the lowest mode of the waves that double the cell, at the zone-boundary point q = (1, 0, 0) ≡ (0, 1, 0), is 56 cm⁻¹, with 51% of its kinetic energy on Sn, 32% on As and 12% on Zn.", "A separate calculation of its harmonic spectrum, by frozen waves, found no imaginary mode at its own wavevectors.", "The remaining notes are on the crystal's structure and ground state.", "At its size, the gap in r²SCAN is typically 20 to 40% too narrow, by our tests, and can be under half the real one."]}, "run_times": {"this_property": ["Drawing of randomly displaced supercells: 2 s on 4 vCPUs (AMD EPYC).", "r²SCAN single point, 98 runs: from 7 s (32 atoms, 12 k-points) to 21 s (40 atoms, 12 k-points) on 16 vCPUs (AMD EPYC), summing to 20 min.", "r²SCAN single point, 84 runs: from 17 s (24 atoms, 9 k-points) to 35 s (40 atoms, 6 k-points) on 4 vCPUs (AMD EPYC), summing to 35 min.", "r²SCAN DFPT permittivity and Born charges with their ground state (8 atoms, 200 k-points, further k-points of its own for the field's response): 3.0 min on 16 vCPUs (AMD EPYC).", "phono3py and FourPhonon, phonon Boltzmann transport with three-phonon scattering and randomly sampled four-phonon processes, after a fit of force constants to given forces (8 atoms, 1,458 three-phonon q-points): 4.4 min on 16 vCPUs (Intel Xeon).", "Together these used 9.6 vCPU-hours."]}}